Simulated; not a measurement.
{"what": "The least recoil energy that knocks AlF off a surface, as in sputtering and in the ion step of plasma atomic layer etching", "surface": "fluorinated α-Al₂O₃(1-102), with 8.2 terminal F and 8.2 bridging F per nm²", "kick": "It's given to the group AlF, led by its Al, with ligands that it shared with its neighbours, along the outward normal. All its atoms get the same velocity, whereas a real collision usually hits one. Of a recoil of the Al alone, only 59% would be the motion of the group as a whole, so its threshold could be quite different.", "series": "Other records change the material, its ending, the modifier, its coverage, the kicked atoms or the angle.", "method": "Born–Oppenheimer molecular dynamics in plane-wave PAW DFT, with r²SCAN in VASP, a cutoff of 400 eV and no dipole correction. It has Γ alone, Gaussian smearing of 0.08 eV, whose free energy it follows, and the PAW files Al, F and O.", "search": "The kicked atoms are given one common velocity, and the rest start still, at 0 K. Velocity Verlet moves them on VASP's forces, with no thermostat and a time step that keeps each move under about 0.1 Å. As bonds stretch, the electrons are solved again from spin-polarised starts, and a lower state is taken. A trial near the threshold then goes back to about where that state became the lower. The energy that it still gains is added to the outward motion of the kicked atoms and their ligands. A trial ends once the leading atom has turned back, or has come clear, with whatever it carries, by 2.5 Å more than the covalent radii's sum and at least 4 Å, or by 0.8 Å less once it's over the whole slab and pulled by under 0.2 eV/Å. One that does neither in 1.6 ps or 700 steps, or that nears the slab's next image, counts as not leaving. One that is clear counts as leaving if it has energy to spare. That is its kinetic energy along the normal, less the binding that remains and the numerical drift of the total energy, of which a hot molecule, or one with atoms that weren't kicked, is charged only its rise's share. The binding comes from the slab and the fragment calculated apart, each neutral and as it stands. Kicks are tried until one that takes it off and one that doesn't lie within 6%. That assumes that a stronger kick never does less, which can fail where the atom runs into others or can take them with it. Where that seemed likely, a weaker kick was tried too.", "limits": "This is one site and one direction, and counts only the first flight. What leaves is taken to be neutral, and the electrons stay in their lowest state that was found. Their total spin is free to change, which a real flight may be too quick for, and would then cost more. There are no vibrations, which would spread the threshold, and no spin–orbit coupling, which would lower it for a heavy open-shell atom. It isn't the ion energy at which sputtering begins, since an ion passes on only part of its energy, and that has to be turned outwards.", "check_against_measurements": "Three thresholds in r²SCAN were checked against electron-beam damage. A threshold's largest part is the energy to free an atom, which was checked by 24 elements' cohesive energies, without zero-point or spin–orbit terms. In r²SCAN those are a mean of 0.36 eV (6%) off, and the differences between elements 0.51 eV (25%), of which 94% have the right sign. The three thresholds meet the marks that were set beforehand, and those differences miss theirs, of 20%. Neither check has a surface of this sort, so it's unchecked.", "slab": "Al₆₀F₄₀O₇₀, over 122 Å². The slab was cut from the bulk crystal, with 3 layers of five planes, of which the lowest is held. Some of the top layer's O were each exchanged for two F, at places that were sought with the learned potential PET-MAD and ranked in r²SCAN+rVV10. Its back has the same ending, which is held too. A search found a rearranged form of the unmodified surface that r²SCAN+rVV10 puts 1.62 eV a cell lower, which wasn't used. Its lattice is r²SCAN+rVV10's, from our DFT code. Its free atoms were relaxed in r²SCAN in VASP, to a largest force of 0.03 eV/Å.", "threshold_in_r²SCAN": {"eV": 20.6, "between_eV": [20.06, 21.16], "found": "as the middle of those two kicks, to within 2.7%", "the_Al_leaves_just_above_it_as": "AlF₃"}, "the_kicked_atoms": {"about": "In r²SCAN, before the kick. Bonds are judged by distance, up to 1.25 times the covalent radii's sum, but none is counted between a compound's cations, and only one for an H on a non-metal. Bader's charges scatter by about 0.1 e between like atoms.", "kicked_mass_Da": 46.0, "depth_of_the_Al_under_the_highest_atom_Å": 3.19, "bonds_to_the_rest_Å": {"Al–O": [1.83, 1.85, 1.88, 1.94, 2.0], "F–Al": [1.86, 2.03]}, "bonds_within_the_group_Å": {"Al–F": [1.94]}, "in_the_way": "Going straight, a kicked Al would pass 2.24 Å from Al 142. They're 2.77 Å apart at rest, and their covalent radii sum to 2.42.", "Bader_charges_e": {"the_kicked_Al": 2.51, "the_whole_group": 1.61, "mean_of_the_atoms_that_hold_it": {"Al": 2.52, "O": -1.66}}, "the_slab's_gap_on_these_k_points_eV": 6.21}, "frozen_removal_energy": {"about": "The energy to take the kicked atoms far away with every atom frozen, theirs and the slab's, as single points on the r²SCAN structure. The slab and the free atoms are each neutral, and each the lowest that a few starting spins led to. The other methods start from r²SCAN's electronic states, and only rVV10 has long-range dispersion. Nothing relaxes, so it's more than a desorption energy.", "eV": {"r²SCAN": 14.9, "r²SCAN+rVV10": 15.21, "PBEsol": 14.0, "RPBE": 12.11, "HSE06": 14.97}, "the_methods": "agree that it costs energy", "spread_eV": 3.11, "spread_%_of_r²SCAN's": 20.8, "moments_in_r²SCAN_μB": {"free AlF": 0, "the slab that is left": 2.0}}, "trials_in_r²SCAN": [{"kick_eV": 20.06, "outcome": "the Al turned back", "after_fs": 219, "steps_calculated": 126, "highest_rise_of_the_group's_centre_Å": 6.16, "drift_of_the_total_energy_%_of_the_kick": 2.6}, {"kick_eV": 21.16, "outcome": "AlF₃ leaves", "after_fs": 181, "steps_calculated": 118, "highest_rise_of_the_group's_centre_Å": 6.48, "kinetic_energy_along_the_normal_eV": 1.31, "binding_that_remains_eV": 0.23, "spare_eV": 0.85, "drift_of_the_total_energy_%_of_the_kick": 1.7}], "the_slowest_flight_that_left": {"about": "In r²SCAN, after the kick of 21.16 eV. The rise, the kinetic energy and the pull are along the normal, for the centre of mass of the kicked atoms with any ligands that hung on them, less any that have broken away. Their moment is that within the PAW spheres, which hold only part of it.", "columns": ["fs", "rise_Å", "kinetic_energy_eV", "the_cell's_potential_energy_eV", "pull_back_eV_per_Å", "moment_μB"], "rows": [[5.82, 0.53, 18.25, 2.86, 9.25, 0.0], [12.35, 1.06, 12.91, 7.31, 9.88, 0.0], [20.0, 1.57, 8.79, 9.48, 5.9, 0.0], [28.07, 2.03, 6.96, 10.13, 2.31, 0.0], [37.5, 2.52, 6.11, 10.29, 1.79, 0.0], [47.71, 3.02, 5.14, 9.74, 1.32, 0.0], [59.94, 3.56, 4.13, 9.51, 2.61, 0.0], [72.04, 4.02, 2.97, 10.32, 1.29, 0.0], [87.09, 4.54, 2.47, 10.75, 3.46, 0.0], [105.87, 5.01, 1.47, 11.95, -7.61, 0.0], [122.83, 5.5, 2.03, 10.18, -2.89, 0.0], [140.15, 6.01, 1.14, 10.22, 5.67, 0.0]], "hardest_pull_eV_per_Å": 10.47, "at_a_rise_of_Å": 0.8, "as_AlF₃_comes_clear": {"angle_from_the_normal_deg": 36, "kinetic_energy_of_its_sideways_motion_eV": 0.68, "kinetic_energy_of_its_rotation_and_vibration_eV": 3.13, "kinetic_energy_of_the_slab_eV": 4.42, "largest_move_of_an_atom_of_the_slab_Å": 1.6}}, "tests_of_the_method": {"The frozen removal energy in r²SCAN on a shifted 2×2 mesh": {"eV": 14.87, "difference_eV": -0.03, "difference_%": -0.2}}, "structure": {"about": "In Å, with atoms counted from 0.", "cell": [[10.798, 0.0, 0.0], [0.674, 11.272, 0.0], [0.0, 0.0, 25.8]], "symbols": ["F", "F", "F", "F", "F", "F", "F", "F", "F", "F", "F", "F", "F", "F", "F", "F", "F", "F", "F", "F", "Al", "Al", "Al", "Al", "Al", "Al", "Al", "Al", "Al", "Al", "O", "O", "O", "O", "O", "O", "O", "O", "O", "O", "Al", "Al", "Al", "Al", "Al", "Al", "Al", "Al", "Al", "Al", "O", "O", "O", "O", "O", "O", "O", "O", "O", "O", "O", "O", "O", "O", "O", "O", "O", "O", "O", "O", "Al", "Al", "Al", "Al", "Al", "Al", "Al", "Al", "Al", "Al", "O", "O", "O", "O", "O", "O", "O", "O", "O", "O", "Al", "Al", "Al", "Al", "Al", "Al", "Al", "Al", "Al", "Al", "O", "O", "O", "O", "O", "O", "O", "O", "O", "O", "O", "O", "O", "O", "O", "O", "O", "O", "O", "O", "Al", "Al", "Al", "Al", "Al", "Al", "Al", "Al", "Al", "Al", "O", "O", "O", "O", "O", "O", "O", "O", "O", "O", "Al", "Al", "Al", "Al", "Al", "Al", "Al", "Al", "Al", "Al", "F", "F", "F", "F", "F", "F", "F", "F", "F", "F", "F", "F", "F", "F", "F", "F", "F", "F", "F", "F"], "positions": [[8.85, 0.266, 2.0], [7.095, 7.029, 2.0], [2.911, 9.284, 2.001], [9.453, 8.667, 2.001], [7.024, 4.159, 2.001], [0.482, 4.775, 2.001], [5.269, 10.922, 2.001], [0.411, 1.904, 2.001], [4.666, 2.52, 2.001], [2.84, 6.413, 2.001], [0.738, 9.731, 3.452], [8.594, 2.59, 3.452], [9.107, 5.222, 3.452], [11.023, 7.099, 3.452], [6.838, 9.353, 3.452], [4.922, 7.477, 3.452], [6.678, 0.714, 3.452], [1.98, 0.335, 3.452], [2.493, 2.968, 3.452], [4.409, 4.844, 3.452], [8.525, 0.551, 3.565], [6.77, 7.314, 3.565], [2.585, 9.569, 3.565], [9.871, 8.552, 3.565], [7.442, 4.043, 3.566], [10.954, 5.06, 3.566], [5.686, 10.806, 3.566], [4.34, 2.805, 3.566], [0.829, 1.789, 3.566], [3.258, 6.297, 3.566], [10.214, 0.896, 4.395], [8.458, 7.659, 4.395], [9.231, 10.152, 4.395], [4.273, 9.914, 4.395], [1.844, 5.405, 4.395], [6.802, 5.643, 4.395], [2.617, 7.898, 4.395], [6.029, 3.15, 4.395], [4.372, 1.134, 4.395], [10.986, 3.389, 4.395], [9.479, 2.585, 5.176], [11.045, 10.468, 5.176], [7.724, 9.348, 5.176], [5.294, 4.839, 5.176], [8.616, 5.959, 5.176], [6.187, 1.45, 5.176], [4.431, 8.213, 5.176], [1.11, 7.094, 5.176], [2.002, 3.704, 5.176], [2.865, 0.33, 5.176], [1.796, 1.802, 5.488], [10.84, 8.565, 5.488], [4.226, 6.311, 5.488], [10.433, 5.876, 5.489], [6.655, 10.82, 5.489], [8.41, 4.057, 5.489], [3.819, 3.622, 5.489], [6.248, 8.13, 5.489], [8.004, 1.367, 5.489], [2.063, 10.385, 5.489], [1.723, 6.666, 6.85], [10.092, 2.158, 6.85], [10.35, 10.745, 6.85], [8.337, 8.922, 6.85], [5.908, 4.413, 6.85], [4.152, 11.176, 6.851], [3.736, 8.49, 6.85], [5.493, 1.727, 6.85], [1.308, 3.98, 6.85], [7.922, 6.235, 6.85], [2.651, 9.948, 7.192], [11.021, 5.439, 7.192], [1.108, 2.052, 7.192], [7.722, 4.308, 7.192], [4.407, 3.185, 7.192], [8.592, 0.932, 7.191], [5.967, 11.071, 7.192], [10.152, 8.817, 7.192], [6.837, 7.694, 7.192], [3.538, 6.562, 7.192], [9.529, 4.603, 7.912], [1.159, 9.112, 7.911], [7.1, 0.094, 7.911], [2.915, 2.347, 7.911], [5.344, 6.857, 7.911], [1.231, 0.346, 7.911], [7.845, 2.602, 7.912], [6.089, 9.364, 7.911], [3.66, 4.856, 7.911], [10.274, 7.111, 7.912], [11.211, 10.783, 8.633], [1.28, 7.406, 8.633], [6.354, 1.764, 8.633], [8.783, 6.273, 8.632], [9.649, 2.897, 8.633], [5.465, 5.152, 8.632], [2.169, 4.017, 8.632], [7.894, 9.661, 8.632], [3.036, 0.642, 8.633], [4.598, 8.527, 8.633], [1.083, 5.477, 8.975], [7.696, 7.731, 8.975], [5.267, 3.222, 8.975], [7.28, 5.046, 8.976], [9.709, 9.555, 8.975], [3.511, 9.985, 8.975], [9.451, 0.969, 8.975], [0.666, 2.791, 8.975], [3.096, 7.3, 8.975], [4.851, 0.536, 8.976], [5.186, 8.093, 10.335], [6.941, 1.33, 10.336], [1.002, 10.348, 10.334], [9.372, 5.839, 10.336], [7.208, 9.913, 10.335], [4.778, 5.403, 10.335], [2.756, 3.584, 10.335], [2.349, 0.895, 10.336], [8.963, 3.149, 10.336], [0.594, 7.658, 10.337], [0.39, 5.754, 10.651], [1.28, 2.365, 10.651], [10.324, 9.131, 10.652], [7.895, 4.62, 10.652], [4.572, 3.502, 10.651], [7.002, 8.009, 10.651], [8.757, 1.246, 10.653], [5.465, 0.111, 10.653], [2.818, 10.264, 10.651], [3.709, 6.875, 10.652], [2.201, 6.069, 11.439], [8.816, 8.324, 11.439], [7.161, 6.307, 11.439], [10.571, 1.559, 11.437], [0.545, 4.052, 11.438], [6.385, 3.816, 11.438], [9.588, 10.816, 11.438], [4.631, 10.577, 11.438], [4.73, 1.799, 11.441], [2.975, 8.561, 11.438], [9.933, 3.156, 12.273], [8.177, 9.921, 12.271], [1.562, 7.667, 12.271], [8.847, 6.653, 12.27], [2.228, 4.397, 12.274], [5.748, 5.413, 12.271], [11.274, 11.161, 12.273], [3.317, 0.902, 12.272], [6.415, 2.145, 12.273], [4.66, 8.905, 12.271], [8.791, 4.62, 12.374], [11.221, 9.135, 12.374], [6.51, 8.753, 12.369], [8.265, 1.991, 12.373], [10.696, 6.504, 12.372], [6.359, 0.111, 12.374], [4.606, 6.876, 12.373], [2.174, 2.365, 12.375], [4.077, 4.248, 12.373], [2.327, 11.007, 12.373], [10.356, 3.026, 13.84], [8.524, 6.926, 13.844], [1.975, 7.56, 13.843], [8.588, 9.803, 13.843], [1.893, 4.684, 13.842], [3.726, 0.78, 13.844], [6.153, 5.295, 13.845], [10.276, 0.183, 13.842], [6.105, 2.434, 13.846], [4.346, 9.183, 13.845]], "held_atoms": [0, 1, 2, 3, 4, 5, 6, 7, 8, 9, 10, 11, 12, 13, 14, 15, 16, 17, 18, 19, 20, 21, 22, 23, 24, 25, 26, 27, 28, 29, 30, 31, 32, 33, 34, 35, 36, 37, 38, 39, 40, 41, 42, 43, 44, 45, 46, 47, 48, 49, 50, 51, 52, 53, 54, 55, 56, 57, 58, 59], "kicked_atoms": [120, 154], "direction_of_the_kick": [0, 0, 1], "moves_of_over_0.2_Å_by_the_end_of_the_trial_at_21.16_eV": {"O 101": [0.05, 0.11, 0.16], "O 109": [-0.09, 0.11, 0.18], "O 111": [-0.07, 0.14, 0.19], "O 112": [-0.07, 0.21, 0.04], "O 115": [0.14, 0.12, 0.2], "O 117": [-0.14, 0.16, -0.07], "O 119": [-0.04, 0.26, 0.13], "Al 120": [0.01, -2.66, 6.73], "Al 122": [-0.04, 0.32, -0.03], "Al 127": [-0.07, 0.08, 0.2], "O 130": [0.1, 0.18, -0.05], "O 131": [0.11, 0.24, 0.22], "O 132": [0.13, 0.09, 0.21], "O 134": [0.15, -0.24, 0.34], "O 135": [0.0, 0.2, 0.16], "O 136": [-0.06, 0.19, 0.14], "O 137": [0.04, 0.19, 0.32], "O 138": [-0.04, 0.19, 0.28], "O 139": [0.04, 0.23, 0.12], "Al 141": [0.02, 0.11, 0.21], "Al 142": [-0.04, 0.16, -0.41], "Al 143": [0.2, 0.14, -0.48], "Al 144": [-0.14, 0.38, -0.33], "Al 145": [0.01, 0.24, 0.02], "Al 147": [0.08, 0.1, 0.42], "Al 148": [0.06, 0.2, 0.11], "Al 149": [0.01, 0.15, 0.28], "F 150": [0.11, -0.19, -0.02], "F 151": [0.12, 0.29, 0.26], "F 152": [0.02, 0.03, 0.2], "F 153": [-0.01, 0.2, 0.14], "F 154": [1.12, -4.43, 6.13], "F 155": [0.01, 0.06, 0.2], "F 156": [0.08, 0.29, 0.26], "F 157": [0.01, -0.22, 0.08], "F 158": [-0.34, 0.05, 0.14], "F 160": [-0.13, -0.17, 2.52], "F 161": [1.32, -0.62, -0.65], "F 162": [-0.64, -0.49, -0.41], "F 163": [0.07, 0.2, 0.22], "F 164": [-0.06, -1.56, 2.65], "F 165": [0.18, 0.07, 0.35], "F 166": [-0.3, 0.18, 0.06], "F 167": [0.12, 0.49, 0.11], "F 168": [0.14, 0.02, 0.18], "F 169": [-0.21, 0.15, 0.22]}}, "run_times": ["r²SCAN relaxation in VASP (170 atoms): 444 s on 32 vCPUs (Intel Xeon).", "single point in VASP (r²SCAN), 5 runs (166 to 170 atoms): 101 to 1,670 s each on 32 vCPUs (AMD EPYC, Intel Xeon).", "single points of a free atom or molecule in VASP, in several spin states (r²SCAN), 2 runs (2 to 4 atoms): 41 to 63 s each on 16 vCPUs (AMD EPYC, Intel Xeon).", "a leg of a r²SCAN trajectory in VASP, 6 runs (170 atoms): 1,480 to 4,598 s each on 32 vCPUs (AMD EPYC, Intel Xeon).", "single points in VASP (r²SCAN, r²SCAN+rVV10, PBEsol, RPBE), 2 runs (168 to 170 atoms): 149 to 893 s each on 32 vCPUs (Intel Xeon).", "single points of a free atom or molecule in VASP, in several spin states (r²SCAN, r²SCAN+rVV10, PBEsol, RPBE) (2 atoms): 50 s on 16 vCPUs (AMD EPYC).", "r²SCAN single point in VASP, with Bader's charges by critic2 (170 atoms): 130 s on 32 vCPUs (AMD EPYC).", "single points in VASP (r²SCAN, HSE06), 2 runs (168 to 170 atoms): 964 to 2,849 s each on 32 vCPUs (AMD EPYC).", "single points of a free atom or molecule in VASP, in several spin states (r²SCAN, HSE06) (2 atoms): 59 s on 16 vCPUs (AMD EPYC)."]}